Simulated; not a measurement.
{"formula": "Nb2Mn3Pt4", "space_group": "C2/m", "property": "orbital make-up of the electronic states", "method": {"name": "r²SCAN, with Löwdin's projections of the states", "program": "our DFT code", "known_error": "In our tests on 61 crystals, our DFT code and VASP agreed within 0.05 eV on a centre and 1 point on a share nine times in ten, but another choice of orbitals often changes a share by 10 to 60% of itself, and typically moves a centre by 0.1 eV, or by 0.3 for an early metal's d and 0.7 for a metal's p."}, "notes": ["Our DFT code projects the states on free atoms' orbitals, made orthogonal by Löwdin's method, and our own script averages over energy, so counts and shares are approximate.", "A shell's centre is the mean energy of the middle 80% of its filled states, over all its element's atoms, and its marks are the means around their 10% and 90% points. Its count includes its share of the bonds, so a formally empty shell has one too.", "Energies are from the Fermi level, and states are counted down to −12 eV, or −17 for Nb 4d. A shell may have gaps between its marks, so its centre is a mean and needn't be a level. Weight in a distant band can pull a mark far out, and the centre too.", "Densities of states are of both spins, and are converged to about 5%, except beside narrow peaks and in dips. Those at the Fermi level are averaged over about 0.1 eV, so beside a steep edge they take in its tail.", "The rest of the states lies in shells that aren't named, such as most elements' outer s, or in no orbital, as between the atoms. Most metals' empty p shells aren't projected on, so their neighbours' counts and shares take in part of that weight.", "These states are calculated without spin–orbit coupling, which would split Pt 5d.", "The remaining notes are on the crystal's structure and ground state.", "r²SCAN can give a metal moments that are too large, or that the real one lacks, and can choose the wrong order.", "r²SCAN's large moments on Mn made several metals' volumes over 5% too large in our tests."], "values": {"filled_shells": {"Nb 4d": {"electrons_per_atom": 4.3, "centre_eV": -2.83, "lower_mark_eV": -5.9, "upper_mark_eV": -0.4}, "Mn 3d": {"electrons_per_atom": 5.6, "centre_eV": -2.89, "lower_mark_eV": -5.1, "upper_mark_eV": -1.1}, "Pt 5d": {"electrons_per_atom": 8.9, "centre_eV": -3.99, "lower_mark_eV": -5.8, "upper_mark_eV": -1.7}}, "states_at_the_fermi_level_per_eV_per_atom": 0.55, "mean_states_per_eV_per_atom_in_ranges_from_the_fermi_level": {"−1.5 to 0 eV": 0.72, "−0.3 to 0 eV": 0.61, "0 to 0.3 eV": 0.46, "0 to 1.5 eV": 0.66}, "shares_at_the_fermi_level_percent": {"Nb 4d": 33, "Mn 3d": 26, "Pt 5d": 22, "the rest": 19}, "states_at_the_fermi_level_per_eV_per_atom_of_its_element": {"Nb 4d": 0.83, "Mn 3d": 0.42, "Pt 5d": 0.27}}, "structure": {"cell": {"a": 8.836, "b": 3.898, "c": 8.44, "beta": 108.07}, "sites": [["Nb", "4i", 0.333, 0, 0.781], ["Mn", "2a", 0, 0, 0], ["Mn", "4i", 0.34, 0, 0.4434], ["Pt", "4i", 0.0112, 0, 0.3359], ["Pt", "4i", 0.3344, 0, 0.1113]], "relaxed_in": "r²SCAN", "starting_structure": "a calculated one from the Alexandria database"}, "ground_state": {"method": "r²SCAN", "program": "our DFT code", "energy_above_hull_meV_per_atom": 94, "magnetic_order": "antiferromagnetic"}, "notes_on_the_results": {"notes": ["Within 1.5 eV of the Fermi level the density of states, per eV and atom and averaged over about 0.1 eV, is highest (1.13) at +1.45 eV. Within 1.5 eV of the Fermi level it is lowest (0.45) at +0.15 eV."]}, "run_times": {"this_property": ["Our DFT code, r²SCAN single point with density of states (18 atoms, 324 k-points, 2,312-point k-mesh for the density of states, spin-polarised): 8.2 min on 16 vCPUs (Intel Xeon)."]}}